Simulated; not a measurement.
{"formula": "MoS2", "space_group": "P6_3/mmc", "property": "point defect", "of": {"defect": "As on S's site"}, "method": {"name": "DD-RSH-CAM supercell at one k-point, with the atoms relaxed from where r²SCAN+rVV10 left them after a search in PBEsol, and corrected for its size, with r²SCAN+rVV10's changes of energy in a larger supercell of 114 atoms", "program": "VASP 6.6.1, with our DFT code for the band gap and the permittivities, and pydefect 0.10.1 for the correction", "known_error": "Four deep acceptors' levels were 0.4 to 1.2 eV deeper than measured; those tests had no larger supercell and no relaxation in the hybrid. This method failed a later check on impurities of many sorts, though it would have passed without the cases in Ge. It missed 6 of 24 measured levels, and we allowed at most a fifth. With each missed one put at a band edge, it was off by 19% of the gap on average, and a guess of mid-gap by 28%. That leaves out 82 more, which it hadn't settled or hadn't been run for. Of the 17 in hosts other than Ge it missed 3, and was off by 14%, against that guess's 25%."}, "notes": ["Charges from +1 to −1 were calculated, in a supercell of 54 atoms whose images lie 9.5 Å apart. There, at one mean-value k-point, away from Γ, VASP relaxed nine defect structures with PBEsol, and then, with r²SCAN+rVV10, the best at each charge that the defect held. A relaxation stops, often at its first step in the second functional, once it is predicted to gain under 4 meV more in the first or 8 meV in the second, and that gain is counted. One that runs out of steps may have up to 50 meV left. The size correction (after Kumagai and Oba) uses a static permittivity of 5.8 to 14.8 by axis.", "Only the nearest neighbours are listed, so longer bonds may be left out."], "caution": "Some of these results are doubtful; see the notes after them.", "values": {"host_band_gap_eV": 1.47, "stable_charges": [0, -1], "transition_levels": [{"charges": "0/-1", "above_valence_band_eV": null, "below_conduction_band_eV": null}]}, "structure": {"cell": {"a": 3.173, "c": 12.435}, "sites": [["Mo", "2c", "1/3", "2/3", 0.25], ["S", "4f", "1/3", "2/3", 0.6249]], "relaxed_in": "r²SCAN+rVV10", "starting_structure": "a measured one from the Crystallography Open Database"}, "ground_state": {"method": "r²SCAN+rVV10", "program": "our DFT code", "energy_above_hull_meV_per_atom": 0, "magnetic_order": "none"}, "notes_on_the_results": {"notes": ["VASP then relaxed the perfect cell and three of the defect's structures in DD-RSH-CAM, on the same lattice but without dispersion forces. The perfect cell's atoms moved by up to 0.02 Å, which gained 0.23 eV, and the defect's structures were given the same moves beforehand. The valence-band top is the perfect cell's highest level, moved by r²SCAN's step from its k-point to the true top. The gap of 1.47 eV is DD-RSH-CAM's by our DFT code on r²SCAN's structure, less the 0.01 eV by which relaxing narrowed it at the cell's k-point. DD-RSH-CAM's share of exact exchange falls from 100% at short range to 8% at long range, which is the inverse of the crystal's electronic permittivity, and is half way between at 0.3 Å. Where a band edge is made of d levels whose shell isn't full, DD-RSH-CAM's gap can be far too wide: by 1 to 3 eV in the monoxides from MnO to NiO (Liu et al., 2020, J. Phys.: Condens. Matter 32, 015502). In our tests it is 0.7 eV too wide in TiO₂, whose shell is empty, and in LiCoO₂, whose cobalt has no moment, it is 6.5 eV where HSE06 gives 4.2.", "A carrier is widely spread in the hybrid. In so small a cell its exchange with itself and the size correction then make its level too deep, so that isn't settled. In our tests such acceptors came out 0.15 to 0.35 eV deeper than measured.", "With r²SCAN+rVV10, VASP also relaxed the states that are stable or nearly so in a larger supercell, of 114 atoms whose images lie 13.8 Å apart, and corrected them likewise. That changed their energies by +0.03 eV at +1, 0.00 eV at 0 and −0.04 eV at −1. DD-RSH-CAM wasn't run in that cell, and its energies at those charges are given the same changes.", "As the Fermi level rises through the gap, the defect's charge goes from 0 to −1. (0/−1) isn't settled, and came out 0.18 eV above the valence-band top and 1.29 eV below the conduction-band bottom. No positive state was found to be stable in the gap (though the crossing (+1/0) lies only 0.08 eV inside the valence band).", "Counting from the valence-band top, the study from r²SCAN+rVV10's energies, in HSE06's gap of 1.5 eV, has (0/−1) shallow, about 0.086 eV from the valence-band top by a hydrogen-like model.", "At a charge of −1, it has 3 Mo at 2.54 Å, where S had 3 Mo at 2.39 Å. At a charge of 0, with one unpaired electron, it has 3 Mo at 2.53 Å, where S had 3 Mo at 2.39 Å.", "The defect's own relaxation in DD-RSH-CAM gained 0.00 eV at +1, 0.00 eV at 0 and 0.00 eV at −1. At a charge of 0 a carrier has a wide orbital, which in so small a cell gains up to 0.16 eV too much by exchange with itself, so it may be bound that much less.", "The following capture's numbers are only for information, and aren't settled, since its level isn't. At a charge of 0 the defect can capture an electron from the conduction-band bottom, which frees 1.29 eV. The atoms then move, by 0.4 amu^½ Å in mass-weighted distance, and give 0.01 eV to phonons, so the emission peaks at 1.28 eV. They relax too little within the cell for the phonons' energy to be told from noise, but by a classical estimate the band is 0.05 eV wide at half its height at 300 K. The two states' parabolas cross 41.2 eV up, which is the classical barrier to capture without light. Any error in DD-RSH-CAM's gap passes into these energies.", "The functionals r²SCAN+rVV10, HSE06 and DD-RSH-CAM agree that this defect can turn negative (an acceptor level), and that it is stable at a charge of 0 and −1. A level counts here however deep it is, and needn't dope the crystal. No level has a value in two of them. These results aren't independent: each hybrid starts from r²SCAN+rVV10's structures and spins and tries no other charge, and r²SCAN+rVV10 takes HSE06's band edges.", "The remaining notes are on the crystal's structure and ground state.", "At its size, the gap in r²SCAN+rVV10 is typically 20 to 40% too narrow, by our tests, and can be under half the real one."]}, "run_times": {"this_property": ["Our DFT code, r²SCAN DFPT permittivity and Born charges with their ground state (6 atoms, 243 k-points, further k-points of its own for the field's response): 32 s on 4 vCPUs (Intel Xeon).", "Our DFT code, RPA@r²SCAN dielectric matrix at one q-point with its ground state (6 atoms, 9 k-points, 973 empty bands, 150 eV screening cutoff): 5 s on 16 vCPUs (AMD EPYC).", "Our DFT code, DD-RSH-CAM single point (6 atoms, 243 k-points): 16 s on 16 vCPUs (AMD EPYC).", "Our DFT code, DD-RSH-CAM's screened stand-in single point with band energies (6 atoms, 243 k-points, bands at 4 k-points): 43 s on 16 vCPUs (AMD EPYC).", "Our DFT code, r²SCAN single point, 2 runs (6 atoms): 4 s (98 k-points) and 9 s (432 k-points) on 4 vCPUs (Intel Xeon).", "Our DFT code, r²SCAN single point with band energies, 4 runs (6 atoms): from 7 s (98 k-points, bands at 8 k-points) to 11 s (98 k-points, bands at 79 k-points) on 4 vCPUs (Intel Xeon), summing to 34 s.", "Our DFT code, HSE06 single point with band energies (6 atoms, 243 k-points, bands at 4 k-points): 47 s on 16 vCPUs (Intel Xeon).", "Our DFT code, r²SCAN DFPT Γ-point phonons, permittivity and Born charges with their ground state (6 atoms, 243 k-points, further k-points of its own for the field's response): 12 s on 16 vCPUs (Intel Xeon).", "pydefect, finite-size charge corrections, 15 runs: 2 to 3 s each on 4 vCPUs (AMD EPYC), summing to 35 s.", "Its runs, timed or not, include those on the perfect crystal, and the semilocal search for the defect's structures."]}}